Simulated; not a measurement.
{"fragment": "CH3C(C)CH", "formula": "C4H4", "face": "Ru(0001)", "about": "Part of a network of reactions for the thermal atomic layer deposition of Ru on itself. The slab was cut from the crystal at rev-vdW-DF2's lattice (a = 2.711, c = 4.276 Å), and is 6.4 Å thick, with its lowest 50% of atoms held. In rev-vdW-DF2's tests of this slab with Cl, CO and an adatom, a finer k-mesh than the energies' moved an energy of adsorption by up to 0.01 eV (0.5%), a wider cell (where the site was the same) by 0.01 eV (0.6%), and more held layers by 0.07 eV (3.3%), where the percentages are of those energies' mean size.", "method": "Plane-wave PAW DFT. rev-vdW-DF2 made the structures and vibrations, from starts that learned potentials proposed, and r²SCAN+rVV10, optB88-vdW and RPBE are single points on those structures. optB88-vdW is close kin to rev-vdW-DF2, so their agreement shows little, and RPBE has no dispersion, so it binds large fragments too weakly. A star marks what is adsorbed. Each fragment is alone in its cell on a clean face, where a film that grows is crowded and rough. Energies are electronic, with no zero-point energy unless they say so. The slab is Ru64, with its lowest 32 atoms held, in a cell of 1.02 nm² by 25 Å, with a dipole correction. Its k-mesh is 2×2 shifted for structures and 3×3 shifted for energies, which are extrapolated from a Gaussian smearing of 0.2 eV. Each energy had a search for lower electronic states. rev-vdW-DF2's also tested for a magnet, and the other methods have spin only where it found one. Free molecules and solids were relaxed in rev-vdW-DF2 too, in cells and meshes of their own, and each method has one cutoff for them and the slab. Atoms count as bonded within 1.22 times the sum of their covalent radii plus 0.1 Å, and hollows of different stacking aren't told apart. Wavenumbers are with the slab held still, so by the reduced mass the stretch of a bond to one of its atoms is too low, by up to about half where that atom is much the lighter.", "search": "The learned potential PET-MAD relaxed 56 starts, which were made by docking it at random sites. It then tried 32 changes to the lowest. Another learned potential relaxed 96 more starts. DFT relaxed 2 of the proposed structures.", "known_errors": ["Against 9 binding energies of H, O and small molecules on Ru, Rh and Ir, derived from measurements, the mean absolute error was 0.33 eV (29% of the mean size) in rev-vdW-DF2, 0.49 (43%) in r²SCAN+rVV10, 0.33 (29%) in optB88-vdW and 0.29 (25%) in RPBE. In rev-vdW-DF2, all of them were too strong. RPBE's error is mostly that of NH₃ and two alkanes, which it binds too weakly or not at all. In rev-vdW-DF2, 7 differences between them of over 0.2 eV (0.61 on average) were 25% off, and 100% had the right sign. So rev-vdW-DF2 missed our pass mark (0.2 eV and 25%, with differences under 50% off and 85% right in sign). Trends between faces are barely tested. No measured case had a halogen, a precursor or a large ligand, or was on Mo or a compound.", "A random 75 early fragments were searched again, about three times as hard and from another seed. In rev-vdW-DF2 that found a state over 0.1 eV lower (3% of a mean formation energy) in 6 of them, by at most 0.8 eV. The larger ones among them had had about 50 to 65 starts on PET-MAD, where later ones have 112."], "formation_energy_eV": {"reaction": "4 CH4(g) → CH3C(C)CH* + 6 H2(g)", "rev-vdW-DF2": 2.9, "r²SCAN+rVV10": 3.21, "optB88-vdW": 3.02, "RPBE": 4.3, "range": "1.40 eV, 42% of their mean size (0.31 eV without RPBE)", "signs": "agree"}, "in_rev-vdW-DF2": {"bonded": "C to 3 Ru; C to 1 Ru; C to 2 Ru", "bonds_to_the_slab_Å": {"C1–Ru(s)": [1.99, 2.0, 2.09], "C2–Ru(s)": [2.23], "C3–Ru(s)": [2.07, 2.23]}, "own_bonds_Å": {"C1–C2": 1.44, "C2–C3": 1.44, "C3–H4": 1.11, "C2–C5": 1.5, "C5–H6": 1.1, "C5–H7": 1.1, "C5–H8": 1.1}, "bader_charge_e": -0.77, "bader_charges_e": {"C1": -0.52, "C2": -0.05, "C3": -0.34, "H4": 0.03, "C5": 0.03, "H6": 0.03, "H7": 0.03, "H8": 0.02}, "work_function_eV": {"clean": 5.3, "with_it": 4.77}, "d_band_centre_of_the_bonded_atoms_when_clean_eV": -1.46, "largest_move_of_a_slab_atom_Å": 0.13, "wavenumbers_cm-1": "99 144 165 226 313 362 431 518 574 614 765 864 970 1001 1065 1224 1288 1347 1419 1426 2898 2932 2997 3023", "poses_and_their_eV_above_it_on_the_structures_mesh": [["C to 3 Ru; C to 1 Ru; C to 2 Ru", 0.0], ["C to 3 Ru; C to 1 Ru; C to 2 Ru", 0.33]], "structure_Å": "C1 0.00 0.00 1.23; C2 -0.32 1.08 2.14; C3 -1.39 1.93 1.70; H4 -1.56 2.81 2.35; C5 0.49 1.35 3.37; H6 1.53 1.01 3.24; H7 0.06 0.80 4.22; H8 0.49 2.42 3.62; Ru(s) -1.40 -0.79 0.04; Ru(s) 1.47 -0.75 0.10; Ru(s) 0.08 1.72 0.04; Ru(s) -2.65 1.62 0.09"}, "run_times": ["a search for a fragment's poses with the learned potential PET-MAD (72 atoms): 163 s on 16 vCPUs (AMD EPYC).", "relaxations with a learned potential, and not DFT (72 atoms): 15 s on one shared H100.", "rev-vdW-DF2 relaxation of a slab, 3 runs (64 to 72 atoms): 29 to 92 s each on 16 vCPUs (AMD EPYC).", "rev-vdW-DF2 single point on a slab, with a search for lower electronic states, 3 runs (64 to 72 atoms): 18 to 319 s each on 16 vCPUs (AMD EPYC).", "r²SCAN+rVV10 single point on a slab, with a search for lower electronic states, 2 runs (64 to 72 atoms): 115 to 140 s each on 16 vCPUs (AMD EPYC).", "optB88-vdW single point on a slab, with a search for lower electronic states, 2 runs (64 to 72 atoms): 35 to 59 s each on 16 vCPUs (AMD EPYC).", "RPBE single point on a slab, with a search for lower electronic states, 2 runs (64 to 72 atoms): 31 to 49 s each on 16 vCPUs (AMD EPYC).", "rev-vdW-DF2 force constants of an adsorbate by finite differences in the DFT code, 2 runs (72 atoms): 266 to 372 s each on 16 vCPUs (AMD EPYC)."]}